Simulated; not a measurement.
{"fragment": "CH3CHCH2", "formula": "C3H6", "face": "IrSi(011)", "about": "Part of a network of reactions for the thermal atomic layer deposition of IrSi on itself. The slab was cut from the crystal at rev-vdW-DF2's lattice (a = 5.556, b = 3.295, c = 6.265 Å), and is 7.4 Å thick, with its lowest 50% of atoms held and Si outermost. In rev-vdW-DF2 it had the lowest surface energy, by only 1 to 3%, of 38 endings of 9 low-index faces that aren't polar, each in its smallest cell, at chemical potentials midway between those of the film's equilibria with its two neighbouring solids. In rev-vdW-DF2's tests of this slab with Cl, CO and an adatom, a finer k-mesh than the energies' moved an energy of adsorption by up to 0.03 eV (1.6%), and more held layers by 0.07 eV (4.1%), where the percentages are of those energies' mean size.", "method": "Plane-wave PAW DFT. rev-vdW-DF2 made the structures and vibrations, from starts that learned potentials proposed, and r²SCAN+rVV10, optB88-vdW and RPBE are single points on those structures. optB88-vdW is close kin to rev-vdW-DF2, so their agreement shows little, and RPBE has no dispersion, so it binds large fragments too weakly. A star marks what is adsorbed. Each fragment is alone in its cell on a clean face, where a film that grows is crowded and rough. Energies are electronic, with no zero-point energy unless they say so. The slab is Ir48Si48, with its lowest 48 atoms held, in a cell of 1.57 nm² by 25 Å, with a dipole correction. Its k-mesh is 2×2 shifted for structures and 2×2 shifted for energies, which are extrapolated from a Gaussian smearing of 0.2 eV. Each energy had a search for lower electronic states. rev-vdW-DF2's also tested for a magnet, and the other methods have spin only where it found one. Free molecules and solids were relaxed in rev-vdW-DF2 too, in cells and meshes of their own, and each method has one cutoff for them and the slab. Atoms count as bonded within 1.22 times the sum of their covalent radii plus 0.1 Å, and hollows of different stacking aren't told apart. Wavenumbers are with the slab held still, so by the reduced mass the stretch of a bond to one of its atoms is too low, by up to about half where that atom is much the lighter.", "search": "The learned potential PET-MAD relaxed 112 starts, which were made by docking it at random sites. It then tried 64 changes to the lowest. Another learned potential relaxed 144 more starts. DFT relaxed 4 of the proposed structures.", "known_errors": ["Against 9 binding energies of H, O and small molecules on Ru, Rh and Ir, derived from measurements, the mean absolute error was 0.33 eV (29% of the mean size) in rev-vdW-DF2, 0.49 (43%) in r²SCAN+rVV10, 0.33 (29%) in optB88-vdW and 0.29 (25%) in RPBE. In rev-vdW-DF2, all of them were too strong. RPBE's error is mostly that of NH₃ and two alkanes, which it binds too weakly or not at all. In rev-vdW-DF2, 7 differences between them of over 0.2 eV (0.61 on average) were 25% off, and 100% had the right sign. So rev-vdW-DF2 missed our pass mark (0.2 eV and 25%, with differences under 50% off and 85% right in sign). Trends between faces are barely tested. No measured case had a halogen, a precursor or a large ligand, or was on Mo or a compound.", "A random 75 early fragments were searched again, about three times as hard and from another seed. In rev-vdW-DF2 that found a state over 0.1 eV lower (3% of a mean formation energy) in 6 of them, by at most 0.8 eV. The larger ones among them had had about 50 to 65 starts on PET-MAD, where later ones have 112."], "adsorption_energy_eV": {"reaction": "CH3CHCH2(g) → CH3CHCH2*", "rev-vdW-DF2": -1.16, "r²SCAN+rVV10": -1.44, "optB88-vdW": -1.09, "RPBE": -0.24, "range": "1.20 eV, 122% of their mean size (0.35 eV without RPBE)", "signs": "agree"}, "formation_energy_eV": {"reaction": "3 CH4(g) → CH3CHCH2* + 3 H2(g)", "rev-vdW-DF2": 1.67, "r²SCAN+rVV10": 1.73, "optB88-vdW": 1.71, "RPBE": 2.8, "range": "1.13 eV, 57% of their mean size (0.06 eV without RPBE)", "signs": "agree"}, "desorption": {"about": "Whole, by detailed balance with an ideal gas, assuming that every collision sticks with no barrier, on 15 sites a nm². It may react sooner. The adsorbate's atoms vibrate harmonically on a rigid slab, with imaginary modes and those under 50 cm⁻¹ raised to that, which understates the entropy of what is loosely bound.", "°C": [200, 300, 400], "rev-vdW-DF2_zero_point_change_on_adsorbing_eV": 0.04, "free_energy_of_adsorption_at_10_Pa_eV": {"rev-vdW-DF2": [0.21, 0.48, 0.76], "r²SCAN+rVV10": [-0.07, 0.21, 0.48], "optB88-vdW": [0.27, 0.55, 0.83]}, "log10_rate_constant_per_s": {"rev-vdW-DF2": [6.3, 8.3, 9.7], "r²SCAN+rVV10": [3.3, 5.9, 7.6], "optB88-vdW": [7.0, 8.9, 10.2], "range": [3.7, 3.0, 2.6]}, "unbound_at_this_structure_or_too_weakly_bound_for_a_rate_in": ["RPBE"]}, "in_rev-vdW-DF2": {"bonded": "C to 1 Si; C to 1 Ir", "bonds_to_the_slab_Å": {"C1–Si(s)": [1.88], "C4–Ir(s)": [2.21]}, "own_bonds_Å": {"C1–H2": 1.1, "C1–H3": 1.1, "C1–C4": 1.54, "C4–H5": 1.11, "C4–C6": 1.52, "C6–H7": 1.1, "C6–H8": 1.1, "C6–H9": 1.11}, "bader_charge_e": -0.7, "bader_charges_e": {"C1": -0.66, "H2": 0.02, "H3": 0.02, "C4": -0.08, "H5": -0.01, "C6": 0.03, "H7": 0.0, "H8": -0.02, "H9": -0.0}, "work_function_eV": {"clean": 4.95, "with_it": 4.73}, "d_band_centre_of_the_bonded_atoms_when_clean_eV": -2.08, "largest_move_of_a_slab_atom_Å": 0.25, "wavenumbers_cm-1": "82 135 159 254 296 369 433 613 695 840 931 971 1020 1058 1094 1167 1266 1345 1373 1413 1421 2828 2885 2928 2946 2981 2988", "poses_and_their_eV_above_it_on_the_structures_mesh": [["C to 1 Si; C to 1 Ir", 0.0], ["C to 1 Ir; C to 1 Si", 0.03], ["C to 1 Si; C to 1 Ir", 0.05], ["C to 1 Ir; C to 1 Si", 0.07]], "structure_Å": "C1 0.00 0.00 1.94; H2 -0.78 -0.39 2.62; H3 0.98 -0.10 2.44; C4 -0.24 1.45 1.48; H5 -1.34 1.61 1.46; C6 0.40 2.50 2.37; H7 0.25 3.52 1.98; H8 1.48 2.34 2.47; H9 -0.04 2.45 3.38; Si(s) 0.12 -0.73 0.21; Ir(s) 0.34 1.60 -0.64"}, "run_times": ["a search for a fragment's poses with the learned potential PET-MAD (105 atoms): 378 s on 16 vCPUs (AMD EPYC).", "relaxations with a learned potential, and not DFT (105 atoms): 21 s on one shared H100.", "rev-vdW-DF2 relaxation of a slab, 5 runs (96 to 105 atoms): 55 to 363 s each on 16 vCPUs (AMD EPYC, Intel Xeon).", "rev-vdW-DF2 single point on a slab, with a search for lower electronic states, 3 runs (96 to 105 atoms): 29 to 266 s each on 16 vCPUs (AMD EPYC).", "r²SCAN+rVV10 single point on a slab, with a search for lower electronic states, 2 runs (96 to 105 atoms): 116 to 327 s each on 16 vCPUs (AMD EPYC, Intel Xeon).", "optB88-vdW single point on a slab, with a search for lower electronic states, 2 runs (96 to 105 atoms): 31 to 41 s each on 16 vCPUs (AMD EPYC).", "RPBE single point on a slab, with a search for lower electronic states, 2 runs (96 to 105 atoms): 21 to 34 s each on 16 vCPUs (AMD EPYC).", "rev-vdW-DF2 force constants of an adsorbate by finite differences in the DFT code, 2 runs (105 atoms): 520 to 1,095 s each on 16 vCPUs (AMD EPYC)."]}